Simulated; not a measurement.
{"formula": "CaMn(CO3)2", "space_group": "R-3", "property": "surface energy and band edges", "of": {"face": "(0 1 -1 2)", "termination": "half a plane of O, with half a plane of C2O2 at 1.06 Å, half a plane of O at 1.97 Å and CaMn at 2.87 Å beneath it as cut"}, "method": {"name": "r²SCAN+U (U = 1.7 eV on Mn) on a slab, with HSE06 for the band edges that are marked so", "program": "dft", "known_error": "Magnets with a gap are untested, and on ten faces of other crystals ionisation energies were on average 0.8 eV too low in r²SCAN and 0.4 eV off in HSE06, and up to 1.7 and 1.1 too low. No slab in those tests had a U."}, "notes": ["The slab was started in the crystal's magnetic order, and no other was tried at the face.", "The moments are sizes, for each element's outermost atoms, however deep those lie. Each is within a sphere whose radius is about 0.4 of its atom's shortest bond, so a change in that bond at the face changes the value by that alone.", "The cut isn't flat, but goes round some atoms.", "The cut breaks 13.4 Ca–O (2.37 Å) and 6.7 Mn–O (2.19 Å) bonds per nm², for the two new faces together.", "With a U, the d or f electrons at a face may have several states, and no other was sought.", "The slab is bare and stoichiometric. A learned potential (PET-OMat) chose its cut and starting positions, from which r²SCAN+U relaxed it, with its middle held. A reconstruction may have been missed.", "The remaining notes are on the crystal's structure and ground state.", "In our tests on oxides of divalent Mn or Ni, the gap in r²SCAN with a U was mostly too narrow, by up to 1.8 eV.", "r²SCAN+U can choose the wrong magnetic order, or give one to a crystal that really has none."], "caution": "Some of these results are doubtful; see the notes after them.", "values": {"surface_energy_J_per_m2": 0.67, "ionisation_energy_eV": 6.63, "electron_affinity_eV": 2.16, "ionisation_energy_hse06_eV": 7.4, "electron_affinity_hse06_eV": 1.81, "gap_at_face_eV": 4.46, "tensile_surface_stress_averaged_over_directions_N_per_m": 0.5, "outer_atoms_move_out_from_slab_middle_A": {"O": -1.76}, "moment_within_spheres_of_topmost_atoms_μB": {"Mn": 4.18}, "their_moment_within_spheres_in_the_crystal_μB": {"Mn": 4.3}}, "structure": {"cell": {"a": 4.891, "c": 16.289}, "sites": [["Ca", "3a", 0, 0, 0], ["Mn", "3b", 0, 0, 0.5], ["C", "6c", 0, 0, 0.2454], ["O", "18f", 0.0195, 0.2722, 0.2462]], "relaxed_in": "r²SCAN+U (U = 1.7 eV on Mn)", "starting_structure": "a calculated one from the Open Quantum Materials Database", "slab": {"atoms": 100, "thickness_A": 18.8, "surface_cell": {"a": 6.12, "b": 9.78, "gamma": 90.0}}}, "ground_state": {"method": "r²SCAN+U", "program": "dft", "energy_above_hull_meV_per_atom": 0, "magnetic_order": "antiferromagnetic"}, "notes_on_the_results": {"notes": ["Relaxing moves O atoms by up to 2.1 Å, so the values are of a face that has rearranged, and may no longer end as it was cut."]}, "run_times": {"this_property": ["The learned potential PET-OMat, first guess at the structure, which DFT may not use (20 atoms): 10 s on 4 vCPUs (AMD EPYC).", "The learned potential PET-OMat, screening and relaxations of candidate slabs, 4 runs: from 1.7 min (at most 96 atoms, 1 face) to 12 min (at most 200 atoms, 5 faces) on 16 vCPUs, summing to 25 min.", "r²SCAN+U relaxation in a fixed cell, 7 runs (spin-polarised, cell with vacuum): from 51 s (40 atoms, 8 k-points, 6 steps) to 1.9 min (120 atoms, 4 k-points, 5 steps) on 16 vCPUs (AMD EPYC), summing to 9.6 min.", "r²SCAN+U relaxation in a fixed cell (60 atoms, 6 k-points, spin-polarised, cell with vacuum, 6 steps): 6 s on one H100 GPU.", "r²SCAN+U single point, 13 runs (spin-polarised): from 8 s (20 atoms, 81 k-points) to 2.1 min (60 atoms, 15 k-points, cell with vacuum) on 16 vCPUs, summing to 9.6 min.", "r²SCAN+U single point, 2 runs (spin-polarised): 19 s (20 atoms, 84 k-points) and 2.2 min (60 atoms, 12 k-points, cell with vacuum) on 4 vCPUs (Intel Xeon).", "r²SCAN+U single point with band energies, 5 runs (spin-polarised): from 7 s (20 atoms, 40 k-points, bands at 1 k-point) to 3.3 min (120 atoms, 9 k-points, bands at 14 k-points, cell with vacuum) on 16 vCPUs (AMD EPYC), summing to 11 min.", "r²SCAN+U single point with band energies (20 atoms, 24 k-points, bands at 1 k-point, spin-polarised): 9 s on 4 vCPUs (AMD EPYC).", "HSE06 single point with band energies (20 atoms, 24 k-points, bands at 4 k-points, spin-polarised): 25 s on 16 vCPUs (AMD EPYC 9R45).", "HSE06 single point (80 atoms, 4 k-points, spin-polarised, cell with vacuum): 68 min on 32 vCPUs (AMD EPYC).", "HSE06 single point, 3 runs (spin-polarised, cell with vacuum): from 14 min (40 atoms, 6 k-points) to 40 min (60 atoms, 4 k-points) on 16 vCPUs, summing to 74 min.", "Together these used 71 vCPU-hours and 6 s of an H100.", "These runs were for 4 cuts of its faces together."]}}